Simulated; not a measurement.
{"formula": "C", "space_group": "P6_3/mmc", "property": "dilute substitutional solute", "of": {"solute": "Si"}, "method": {"name": "r²SCAN+rVV10 supercell, relaxed in a fixed cell and corrected for its strain", "program": "dft", "known_error": "In pure non-magnetic metals, plain r²SCAN missed 22 measured heats of solution by 0.13 eV on average and up to 0.5, 32 changes of volume by 0.6 Å³ and up to 3.8, with transition metals' the worst, and 18 bindings with a vacancy by 0.07 eV and up to 0.2, and all three heats at saturation were 0.3 to 0.7 eV too high."}, "notes": ["One atom of Si took the place of one of C in a supercell of 80 atoms that repeats every 9.3 Å, and the atoms were relaxed in the fixed cell. Each of two unlike sites was calculated.", "No site between the atoms was calculated. Each relaxation kept its starting symmetry, so a lower form with less would have been missed. Zero-point motion and the entropy of vibrations are left out.", "An element's sites are numbered in the order in which the structure lists them."], "caution": "Some of these results are doubtful; see the notes after them.", "structure": {"cell": {"a": 2.455, "c": 6.679}, "sites": [["C", "2b", 0, 0, 0.25], ["C", "2c", "1/3", "2/3", 0.25]], "relaxed_in": "r²SCAN+rVV10", "starting_structure": "a measured one from the Crystallography Open Database"}, "values": {"replaces": "C", "site": ["C", "2b", 0, 0, 0.25], "heat_of_solution_from_its_element_eV": 4.19, "heat_of_solution_at_saturation_eV": 4.84, "change_of_volume_Å3_per_solute_atom": 8.1, "strongest_binding_with_a_neighbouring_vacancy_eV": 7.33}, "ground_state": {"method": "r²SCAN+rVV10", "program": "dft", "energy_above_hull_meV_per_atom": 0, "magnetic_order": "none"}, "notes_on_the_results": {"notes": ["Its heat of solution on C1 is 4.19 eV, counted from Si (space group Fd-3m). It would be 4.49 eV on C2. At saturation the heat on C1 is 4.84 eV, with a chemical potential, counted from the element at 0 K, of −0.65 eV for Si, in equilibrium with solid SiC from the Materials Project. The higher that is, the less dissolves.", "Relaxing moves the nearest atoms: 3 C by 0.21 Å outwards on average. By the cell's stress and the host's bulk modulus, each atom of Si would swell the crystal by 8.1 Å³, or 93% of a mean atom's volume. For the fixed cell's strain, 0.06 eV has been taken off its energy there. For so large a misfit, larger cells changed the heats by up to 0.2 eV in our tests. No moment was put on the solute.", "Its binding energy with a vacancy of C2 at 1.42 Å is 7.33 eV, so they attract. There the Si moves 0.64 Å towards the empty site, which is 45% of the way. That is counted from the solute and the vacancy in cells of their own, with every cell corrected for its strain.", "Only the neutral solute was calculated. The host's bands only touch or overlap slightly, so the real crystal may have a gap, and a charged solute may then cost less.", "The remaining notes are on the crystal's structure and ground state.", "The ground state's bands, in r²SCAN+rVV10, touch or overlap only slightly, and that functional can close a real gap."]}, "run_times": {"this_property": ["Choice of a supercell: 2 s on 16 vCPUs (Intel Xeon).", "r²SCAN+rVV10 single point, 8 runs: from 12 s (4 atoms, 4,800 k-points) to 3.5 min (80 atoms, 240 k-points) on 16 vCPUs (AMD EPYC), summing to 16 min.", "r²SCAN+rVV10 relaxation in a fixed cell, 8 runs (3×3×3 k-mesh): from 28 s (80 atoms, 5 steps) to 1.8 min (79 atoms, 19 steps) on 16 vCPUs (AMD EPYC), summing to 7.3 min.", "Together these used 6.3 vCPU-hours.", "Its runs, timed or not, include those on the perfect crystal, but not any shared ones behind its elements' energies and its competing phases."]}}